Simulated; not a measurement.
{"formula": "Ca3ZnAl3", "space_group": "C2/m", "property": "relaxed structure and formation energy", "method": {"name": "r²SCAN", "program": "dft", "known_error": "On alloys and other crystals with few anions or none in our tests, it missed measured formation enthalpies by 0.05 eV per atom and volumes by 1.5% on average. Its competing phases and elements may have used any of our builds. Put on one zero, their energies agreed within 0.13 meV per atom in nine of ten, but about one magnetic run in fifty ended in another state."}, "notes": ["A learned potential took the relaxation's first steps, and DFT finished it. No distortion of lower symmetry was looked for, except any that an order of spins or orbitals brings, so the crystal may be unstable against one.", "The hull is built from a list of measured and predicted phases of these elements, in the same method. Most of those were relaxed by a learned potential and then loosely by DFT, which in a few left the potential's cell as it was.", "The states at the Fermi level are averaged over about 0.1 eV.", "A label such as Ca1 counts that element's sites, in the structure's order.", "The formation energy is relative to fcc Ca, hcp Zn and fcc Al.", "Our list of phases has no other structure of this formula, so none was compared."], "values": {"formation_energy_eV_per_atom": -0.272, "energy_above_hull_meV_per_atom": 47, "cohesive_energy_eV_per_atom": 2.91, "band_gap_eV": 0.0, "states_at_fermi_level_per_eV_per_atom": 0.54, "unenhanced_sommerfeld_coefficient_mJ_per_K2_per_mol_of_atoms": 1.28, "density_g_per_cm3": 2.49, "volume_Å3_per_atom": 25.4, "magnetic_order": "none", "dimensions_of_bonding": 3, "is_polar": false, "nearest_neighbours_Å": {"Al–Al": 2.62, "Zn–Al": 2.62, "Ca–Al": 3.16}, "neighbours": {"Ca1": "7 Al at 3.16 to 3.42 Å, 4 Zn (2 at 3.22, 1 at 3.28 and 1 at 3.31 Å) and 4 Ca (1 at 3.81, 1 at 3.87 and 2 at 3.94 Å)", "Ca2": "7 Al at 3.23 to 3.30 Å and 6 Ca at 3.82 to 3.96 Å", "Ca3": "6 Al (3 at 3.22, 2 at 3.24 and 1 at 3.28 Å), 2 Zn at 3.39 Å and 6 Ca at 3.82 to 3.94 Å", "Zn": "4 Al (2 at 2.62, 1 at 2.64 and 1 at 2.85 Å) and 6 Ca at 3.22 to 3.39 Å", "Al1": "3 Zn (2 at 2.62 and 1 at 2.85 Å), 1 Al at 2.83 Å and 6 Ca at 3.16 to 3.42 Å", "Al2": "2 Al at 2.62 and 2.65 Å (115° apart) and 7 Ca at 3.23 to 3.29 Å", "Al3": "1 Zn at 2.64 Å, 1 Al at 2.65 Å (Zn–Al–Al 116°) and 7 Ca (4 at 3.22, 1 at 3.28 and 2 at 3.30 Å)"}, "shortest_distances_of_other_pairs_Å": {"Zn–Zn": 3.82}, "lowest_mixture_of_other_formulas": [{"formula": "Ca4Al5", "space_group": "P6_3/mmc", "share_of_atoms": 0.643, "formation_energy_eV_per_atom": -0.315, "structure_is_by_analogy": true}, {"formula": "Ca2Zn2Al", "space_group": "Immm", "share_of_atoms": 0.357, "formation_energy_eV_per_atom": -0.328, "structure_is_by_analogy": true}], "energy_above_that_mixture_meV_per_atom": 47}, "structure": {"cell": {"a": 11.124, "b": 4.536, "c": 15.047, "beta": 110.51}, "sites": [["Ca", "4i", 0.0369, 0, 0.3856], ["Ca", "4i", 0.106, 0, 0.9213], ["Ca", "4i", 0.2508, 0, 0.2307], ["Zn", "4i", 0.2522, 0, 0.6028], ["Al", "4i", 0.3644, 0, 0.4594], ["Al", "4i", 0.3995, 0, 0.9218], ["Al", "4i", 0.4516, 0, 0.7629]], "relaxed_in": "r²SCAN", "before_relaxation": {"source": "a calculated one from the Alexandria database", "space_group": "C2/m", "cell": {"a": 11.15, "b": 4.51, "c": 15.142, "beta": 110.17}, "sites": [["Ca", "4i", 0.0352, 0, 0.3846], ["Ca", "4i", 0.1074, 0, 0.9211], ["Ca", "4i", 0.2507, 0, 0.2309], ["Zn", "4i", 0.2539, 0, 0.6035], ["Al", "4i", 0.3657, 0, 0.4601], ["Al", "4i", 0.3986, 0, 0.9221], ["Al", "4i", 0.4539, 0, 0.7637]]}}, "notes_on_the_results": {"notes": ["No lower state came from starting with parallel or opposed spins."]}, "run_times": {"relaxation_and_ground_state": ["The learned potential PET-MAD, first guess at the structure, which DFT may not use (14 atoms): 13 s on 4 vCPUs (AMD EPYC).", "r²SCAN single point (14 atoms, 36 k-points, spin-polarised): 24 s on 4 vCPUs (AMD EPYC).", "r²SCAN single point, 11 runs: from 7 s (14 atoms, 120 k-points, light settings) to 20 s (28 atoms, 60 k-points, spin-polarised, light settings) on 16 vCPUs (AMD EPYC), summing to 2.2 min.", "r²SCAN relaxation (14 atoms, 120 k-points, 5 steps): 12 s on 16 vCPUs (AMD EPYC).", "r²SCAN single point with band energies (14 atoms, 144 k-points, bands at 215 k-points): 20 s on 16 vCPUs (AMD EPYC).", "Together these used 46 vCPU-minutes."]}}